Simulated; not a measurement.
{"formula": "SnSe", "space_group": "Fmm2", "property": "relaxed structure and formation energy", "method": {"name": "r²SCAN+rVV10", "program": "our DFT code", "known_error": "On layered crystals in our tests, it missed measured formation enthalpies by 0.08 eV per atom and volumes by 1.9% on average. Its competing phases and elements may have used any of our builds. Put on one zero, their energies agreed within 0.13 meV per atom in nine of ten, but about one magnetic run in fifty ended in another state."}, "notes": ["A learned potential took the relaxation's first steps, and DFT finished it. No distortion of lower symmetry was looked for, except any that an order of spins or orbitals brings, so the crystal may be unstable against one.", "The values with spin–orbit coupling rest on a further run, with no atom moved. All the others leave it out. In our tests on six compounds, our DFT code and VASP differed by 0.01 eV per atom on average in the coupling's effect on the formation energy.", "The hull is built from a list of measured and predicted phases of these elements, in the same method. Most of those were relaxed by a learned potential and then loosely by DFT, which in a few left the potential's cell as it was.", "The states at the Fermi level are averaged over about 0.1 eV.", "The formation energy is relative to grey Sn and trigonal Se."], "structure": {"cell": {"a": 5.993, "b": 12.745, "c": 6.024}, "sites": [["Sn", "8c", 0, 0.1387, 0], ["Se", "8c", 0, 0.1488, 0.4751]], "relaxed_in": "r²SCAN+rVV10", "before_relaxation": {"source": "a calculated one from the Alexandria database", "space_group": "Fmm2", "cell": {"a": 6.077, "b": 13.142, "c": 6.111}, "sites": [["Sn", "8c", 0, 0.1426, 0], ["Se", "8c", 0, 0.1498, 0.4755]]}}, "values": {"formation_energy_eV_per_atom": -0.41, "energy_above_hull_meV_per_atom": 68, "cohesive_energy_eV_per_atom": 3.49, "band_gap_eV": 0.0, "states_at_fermi_level_per_eV_per_atom": 0.04, "unenhanced_sommerfeld_coefficient_mJ_per_K2_per_mol_of_atoms": 0.1, "density_g_per_cm3": 5.71, "volume_Å3_per_atom": 28.75, "magnetic_order": "none", "formation_energy_with_spin_orbit_eV_per_atom": -0.4, "band_gap_with_spin_orbit_eV": 0.0, "states_at_fermi_level_with_spin_orbit_per_eV_per_atom": 0.05, "dimensions_of_bonding": 2, "is_polar": true, "nearest_neighbours_Å": {"Sn–Se": 2.71}, "neighbours": {"Sn": "5 Se at 2.71 to 3.16 Å [SnSe₅ square pyramid]", "Se": "5 Sn at 2.71 to 3.16 Å"}, "shortest_distances_of_other_pairs_Å": {"Sn–Sn": 3.53}, "lowest_mixture_of_other_formulas": [{"formula": "Sn5Se6", "space_group": "C2/m", "share_of_atoms": 0.917, "formation_energy_eV_per_atom": -0.422, "structure_is_from": "Alexandria"}, {"formula": "Sn", "share_of_atoms": 0.083}], "energy_above_that_mixture_meV_per_atom": -23}, "measured": ["Measured on SnSe (α, Pnma): band gap 0.86 eV.", "Measured on SnSe (orthorhombic (GeS-type, Pnma)): band gap 0.99 eV (single crystal, 20 K, x-polarised optical absorption).", "Measured on SnSe (orthorhombic distorted rocksalt): band gap 0.9 eV.", "Measured on SnSe (Pnma): cohesive energy 619 kJ/mol, or 3.21 eV per atom (heats of formation).", "Measured on SnSe (Pnma): cohesive energy 619 kJ/mol (heats of formation).", "Measured on SnSe (Pnma): cohesive energy 3.21 eV per atom (heats of formation).", "Measured on SnSe (orthorhombic distorted rock salt, Pnma): density 6.18 g/cm³ (300 K).", "Measured on SnSe (orthorhombic, Pnma): density 6.179 g/cm³ (300 K).", "Measured on SnSe (Pnma): density 6.179 g/cm³ (273 K).", "Measured on SnSe (Pnma): formation enthalpy -88.7 kJ/mol (298.15 K).", "Measured on SnSe (Pnma): formation enthalpy -0.471 eV/atom (298 K, hot-zone calorimetry).", "Measured on SnSe (Pnma): formation enthalpy -89.96 kJ/mol.", "Measured on SnSe (Fm-3m): volume 27.27 Å³/atom (diffraction)."], "notes_on_the_results": {"notes": ["Through its 5 Se, Sn shares edges with 8 Sn, and corners with 4 Sn (Sn–Se–Sn 172 to 175°).", "The strongest bonds, judged by their lengths, form layers, and the shortest contact between those is Sn–Sn at 3.53 Å.", "The crystal lies 68 meV per atom above another structure of this formula, one from the Materials Project in space group Pnma. That structure has a formation energy of −0.478 eV per atom and 27.2 Å³ per atom, and is listed with 8 atoms in its primitive cell. On its own mesh of k-points, that structure's gap is 1.0 eV in r²SCAN+rVV10. The Materials Project or the COD lists a sample in that space group.", "No moments survive from a start with parallel spins.", "It has no gap, as the valence and conduction bands overlap, by at least 0.24 eV.", "With spin–orbit coupling it has no gap, as the valence and conduction bands overlap by at least 0.26 eV. Without it there is none, as they overlap by at least 0.24 eV. The two overlaps come from different k-points, so a change in them needn't all be the coupling's."]}, "run_times": {"relaxation_and_ground_state": ["The learned potential PET-MAD, first guess at the structure, which DFT may not use (4 atoms): 10 s on 4 vCPUs (AMD EPYC).", "Our DFT code, r²SCAN+rVV10 single point, 3 runs (4 atoms): from 8 s (72 k-points, spin-polarised) to 13 s (288 k-points, spin-polarised, light settings) on 4 vCPUs (AMD EPYC), summing to 29 s.", "Our DFT code, r²SCAN+rVV10 relaxation (4 atoms, 147 k-points, 9 steps): 17 s on 4 vCPUs (AMD EPYC).", "Our DFT code, r²SCAN+rVV10 relaxation, 2 runs (4 atoms): 10 s (400 k-points, 7 steps) and 32 s (1,944 k-points, 8 steps) on 16 vCPUs (AMD EPYC).", "Our DFT code, r²SCAN+rVV10 single point with band energies, 2 runs (4 atoms, 400 k-points): 10 s (bands at 322 k-points) and 15 s (bands at 1,026 k-points) on 16 vCPUs (AMD EPYC).", "Our DFT code, r²SCAN+rVV10 single point with band energies (4 atoms, 400 k-points, bands at 14 k-points): 12 s on 4 vCPUs (AMD EPYC).", "Our DFT code, r²SCAN+rVV10 single point with density of states (4 atoms, 1,176 k-points): 12 s on 16 vCPUs (AMD EPYC).", "Our DFT code, r²SCAN+rVV10+SOC single point with density of states (4 atoms, 1,176 k-points): 23 s on 16 vCPUs (AMD EPYC).", "Our DFT code, r²SCAN+rVV10+SOC single point with band energies (4 atoms, 1,176 k-points, bands at 12 k-points): 23 s on 16 vCPUs (AMD EPYC).", "Together these used 38 vCPU-minutes."]}}